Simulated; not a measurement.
{"material": "amorphous SiO₂/largely crystalline HfO₂ with an oxide layer of Li", "family": "dipole layers between amorphous silica and largely crystalline hafnia", "design": {"dopant": "Li", "codopant": null, "share": 50}, "added_cations_1e14_per_cm2": {"Li": 7.26}, "method": "Learned potentials made this structure. NEP89 quenched the two films, and PET-MAD relaxed them, and then, with every mass set to 25 u, melted the middle of the stack at 5000 K, held it at 3200 K for 4.5 ps, cooled it to 1400 K in 9 ps and then to 100 K, and relaxed it. r²SCAN at 500 eV (PAW, Γ point, dipole correction) then relaxed it for up to 12 steps, towards 0.12 eV/Å. Atoms tagged 0 stayed where the potentials put them, and those tagged 2 moved as one body. The undoped stacks' and crystalline oxides' values were calculated beforehand in the DFT code, with the same PAW files. A threshold shift is the vacuum step of a blank, which is the same stack with a layer of HfO₂, less this stack's.", "check_against_measurements": "This method missed its check: for six elements, differences between mean shifts were 0.32 V off, where 0.25 was allowed and predicting no change gives 0.44. That supports a large change's direction, and not its size. The other quantities are unchecked. No measured shift was compared for Li.", "limits": "There is no silicon channel, gate metal or fixed charge, and the layer was put at the interface by hand. The potentials have no explicit long-range electrostatics. PET-MAD's energies favour large dipoles more than r²SCAN's do, so it probably exaggerates differences between layers. The slab's free faces can set its gap. The melt's height is fixed by an assumed volume for each oxide, which the added thickness mostly repeats.", "note": "This is one small glass. Its step scatters from glass to glass by 0.6 to 1.2 V, depending on the layer, so only the mean of many is a prediction. A state's shares are as the DFT code divides it among the atoms, and another division would give other shares.", "zero_of_the_shifts": "The blank only adds HfO₂ to HfO₂, which should shift nothing, yet its vacuum step lies 0.26 ± 0.05 V from that of the stack with no layer, for an unknown cause. So the zero of these shifts is unsure by about that much, and those from the blank were mostly more negative than the measured ones.", "threshold_shift_of_all_cells_V": {"mean": -0.852, "standard_error": 0.079, "cells": 126, "mean_from_the_stack_with_no_layer": -0.586}, "r2SCAN": {"vacuum_step_hafnia_less_silica_eV": -1.832, "slab_gap_eV": 3.304, "highest_filled_state_shares": {"O": 0.93, "Si": 0.05, "Hf": 0.0, "Li": 0.02}, "lowest_empty_state_shares": {"O": 0.39, "Si": 0.0, "Hf": 0.61, "Li": 0.0}, "threshold_shift_V": 1.098, "largest_force_left_eV_per_angstrom": 0.062, "dopants": {"Li": {"effective_coordination_number": 3.13, "oxygen_bond_angstrom": 1.969, "share_of_its_oxygens_on_Si": 0.46, "share_of_its_oxygens_on_Hf": 0.79}}, "Si_O_Si_bridges": 39, "oxygens_on_one_Si": 18, "O_O_bonds": 0}, "structure_from_the_learned_potentials": {"cell_angstrom": [10.5, 10.5, 28.0], "elements": "O O Si O O O O O O O Si O O O Si Si O O Si Si O O Si Si O O Si O Si Si O Si Si Si Si Si O Si Si O Si O Si O O O O O Si O O O O O O Si O O O O O O O Si O O Si O O O O O O Hf Hf Hf O O O Hf O O O O O Hf O O O Hf Hf Hf O O O Hf O O O O O Hf O O O O O O O Hf O O O O Hf O Hf O O Hf Hf O O O Hf O O O O O Hf O Hf Hf Hf Hf O Hf O O O Hf O Hf Li Li Li O O Li Li Li O Li Li O", "tags": "101000101101001011110110100000111000111111111010111100001000001000010111221122212111221111121222212112122121221211111212211122222221111211122221111111111111", "positions_angstrom": [[8.402, 8.686, 10.351], [10.096, 2.97, 6.418], [4.9, 2.147, 14.951], [10.276, 7.886, 8.541], [8.275, 9.634, 7.898], [0.673, 5.413, 7.66], [7.109, 2.374, 9.669], [6.567, 9.819, 5.753], [1.263, 6.358, 10.111], [5.297, 2.502, 13.391], [7.968, 6.648, 6.767], [4.088, 7.238, 12.055], [10.433, 0.871, 7.963], [6.603, 4.826, 8.759], [7.57, 8.947, 11.728], [10.237, 1.318, 6.408], [9.202, 9.396, 16.375], [10.037, 5.307, 16.648], [8.347, 3.562, 17.582], [1.703, 5.098, 11.001], [8.426, 7.992, 5.911], [4.616, 3.663, 15.528], [5.721, 3.981, 12.833], [3.906, 7.888, 8.317], [2.231, 5.506, 12.524], [9.047, 0.356, 5.784], [1.273, 0.52, 8.794], [5.052, 3.951, 6.938], [8.095, 9.594, 6.285], [8.754, 8.41, 8.85], [5.764, 4.124, 11.246], [4.386, 8.649, 11.343], [3.042, 2.628, 9.911], [2.573, 0.771, 6.254], [4.541, 2.48, 7.388], [5.128, 10.182, 6.418], [3.344, 9.717, 11.982], [0.232, 5.477, 15.185], [2.266, 0.364, 11.564], [6.99, 7.067, 15.21], [6.896, 3.862, 10.048], [5.95, 8.987, 11.555], [3.531, 6.292, 13.223], [2.846, 4.192, 10.308], [0.388, 4.182, 11.233], [2.347, 10.496, 7.689], [10.498, 7.081, 14.893], [4.578, 6.407, 8.168], [9.602, 3.466, 10.457], [8.032, 7.777, 12.737], [8.298, 4.4, 10.878], [9.565, 1.992, 11.101], [7.896, 7.128, 8.336], [5.435, 1.147, 7.1], [3.135, 2.264, 6.592], [9.962, 4.317, 7.38], [3.177, 1.672, 11.206], [4.354, 2.448, 8.995], [2.32, 7.533, 8.078], [6.473, 6.124, 6.41], [8.878, 5.3, 6.657], [1.109, 0.936, 5.573], [4.094, 8.519, 9.775], [0.96, 6.769, 8.554], [9.624, 3.639, 8.827], [4.681, 8.892, 7.303], [5.628, 5.337, 7.561], [1.725, 2.086, 9.143], [3.78, 10.468, 5.494], [1.209, 0.792, 12.675], [4.723, 5.177, 13.466], [1.409, 10.276, 10.223], [5.605, 5.674, 20.495], [6.86, 2.172, 22.077], [8.708, 8.204, 14.604], [5.309, 2.261, 18.355], [8.328, 5.677, 20.682], [5.606, 2.173, 20.494], [5.568, 0.424, 22.451], [3.406, 7.482, 16.681], [5.566, 7.429, 22.451], [9.656, 0.329, 18.922], [1.44, 3.716, 18.094], [7.162, 10.438, 17.814], [0.313, 3.925, 22.443], [9.444, 7.425, 20.97], [1.585, 0.702, 17.85], [9.923, 7.434, 18.786], [4.364, 3.988, 18.798], [3.274, 0.239, 16.804], [7.898, 0.61, 15.887], [6.862, 9.171, 22.077], [7.2, 7.842, 18.363], [3.08, 2.176, 20.691], [5.608, 9.17, 20.493], [9.443, 3.925, 20.969], [0.314, 0.424, 22.444], [4.258, 7.617, 18.727], [8.33, 9.174, 20.683], [6.105, 1.659, 15.993], [7.254, 9.73, 14.715], [4.192, 7.428, 20.981], [1.757, 4.766, 15.346], [8.01, 7.423, 22.5], [2.755, 3.925, 22.503], [10.001, 4.647, 14.01], [5.567, 3.927, 22.452], [4.696, 5.807, 16.713], [8.007, 3.925, 22.495], [1.605, 9.174, 22.076], [9.428, 4.033, 18.787], [0.313, 7.425, 22.444], [3.591, 2.24, 17.226], [7.058, 3.092, 18.39], [6.208, 5.315, 15.4], [4.732, 9.124, 16.561], [0.294, 2.032, 18.363], [0.356, 5.669, 20.487], [7.679, 4.403, 16.363], [1.606, 5.673, 22.075], [6.862, 5.675, 22.076], [2.184, 6.166, 17.627], [4.459, 0.342, 18.713], [9.208, 2.271, 17.01], [9.443, 0.426, 20.971], [3.078, 9.177, 20.691], [2.754, 0.426, 22.506], [3.079, 5.676, 20.689], [0.353, 2.173, 20.489], [8.009, 0.424, 22.498], [4.194, 0.426, 20.982], [8.857, 1.65, 14.402], [9.68, 0.741, 12.859], [8.763, 9.071, 18.243], [5.685, 9.059, 18.388], [4.194, 3.927, 20.98], [7.054, 4.422, 13.666], [3.12, 4.246, 16.942], [9.991, 9.522, 13.799], [0.355, 9.17, 20.489], [8.326, 2.174, 20.682], [1.607, 2.174, 22.075], [2.752, 7.425, 22.504], [0.406, 5.637, 18.352], [5.817, 8.655, 14.986], [1.228, 3.967, 13.512], [8.612, 3.532, 14.571], [3.754, 0.997, 14.995], [8.035, 10.465, 12.005], [1.236, 9.525, 18.791], [8.003, 1.041, 10.338], [0.926, 8.798, 14.981], [3.356, 7.105, 14.61], [5.322, 5.813, 18.636], [8.62, 5.3, 12.657], [2.13, 9.032, 16.56]]}, "structure_after_r2SCAN": {"cell_angstrom": [10.5, 10.5, 28.0], "elements": "O O Si O O O O O O O Si O O O Si Si O O Si Si O O Si Si O O Si O Si Si O Si Si Si Si Si O Si Si O Si O Si O O O O O Si O O O O O O Si O O O O O O O Si O O Si O O O O O O Hf Hf Hf O O O Hf O O O O O Hf O O O Hf Hf Hf O O O Hf O O O O O Hf O O O O O O O Hf O O O O Hf O Hf O O Hf Hf O O O Hf O O O O O Hf O Hf Hf Hf Hf O Hf O O O Hf O Hf Li Li Li O O Li Li Li O Li Li O", "tags": "101000101101001011110110100000111000111111111010111100001000001000010111221122212111221111121222212112122121221211111212211122222221111211122221111111111111", "positions_angstrom": [[8.353, 8.676, 10.341], [10.096, 2.97, 6.418], [4.61, 2.128, 14.858], [10.276, 7.886, 8.541], [8.275, 9.634, 7.898], [0.673, 5.413, 7.66], [7.084, 2.361, 9.635], [6.567, 9.819, 5.753], [1.213, 6.341, 10.106], [5.071, 2.49, 13.319], [7.968, 6.648, 6.767], [3.965, 7.239, 12.015], [10.433, 0.871, 7.963], [6.603, 4.826, 8.759], [7.468, 8.932, 11.686], [10.237, 1.318, 6.408], [8.874, 9.374, 16.317], [9.731, 5.285, 16.533], [7.991, 3.517, 17.521], [1.636, 5.058, 10.959], [8.426, 7.992, 5.911], [4.303, 3.631, 15.451], [5.556, 3.952, 12.778], [3.906, 7.888, 8.317], [2.097, 5.487, 12.484], [9.047, 0.356, 5.784], [1.273, 0.52, 8.794], [5.052, 3.951, 6.938], [8.095, 9.594, 6.285], [8.754, 8.41, 8.85], [5.679, 4.094, 11.198], [4.29, 8.659, 11.329], [3.028, 2.618, 9.899], [2.573, 0.771, 6.254], [4.541, 2.48, 7.388], [5.128, 10.182, 6.418], [3.266, 9.725, 11.992], [-0.048, 5.437, 15.084], [2.184, 0.375, 11.581], [6.738, 7.052, 15.142], [6.846, 3.84, 10.032], [5.854, 8.979, 11.526], [3.374, 6.289, 13.16], [2.812, 4.187, 10.284], [0.341, 4.125, 11.22], [2.347, 10.496, 7.689], [10.255, 7.042, 14.796], [4.578, 6.407, 8.168], [9.535, 3.436, 10.444], [7.891, 7.735, 12.68], [8.237, 4.374, 10.868], [9.493, 1.965, 11.091], [7.896, 7.128, 8.336], [5.435, 1.147, 7.1], [3.135, 2.264, 6.592], [9.962, 4.317, 7.38], [3.097, 1.682, 11.216], [4.354, 2.448, 8.995], [2.32, 7.533, 8.078], [6.473, 6.124, 6.41], [8.878, 5.3, 6.657], [1.109, 0.936, 5.573], [4.027, 8.555, 9.761], [0.96, 6.769, 8.554], [9.624, 3.639, 8.827], [4.681, 8.892, 7.303], [5.628, 5.337, 7.561], [1.723, 2.086, 9.117], [3.78, 10.468, 5.494], [1.104, 0.764, 12.688], [4.564, 5.17, 13.401], [1.363, 10.286, 10.226], [5.237, 5.648, 20.395], [6.492, 2.146, 21.976], [8.486, 8.19, 14.555], [4.944, 2.239, 18.257], [7.96, 5.65, 20.582], [5.238, 2.146, 20.394], [5.2, 0.397, 22.351], [3.094, 7.453, 16.619], [5.198, 7.402, 22.351], [9.305, 0.301, 18.826], [1.089, 3.687, 17.999], [6.815, 10.403, 17.724], [-0.055, 3.898, 22.343], [9.076, 7.398, 20.87], [1.226, 0.684, 17.7], [9.568, 7.404, 18.683], [4.017, 3.964, 18.701], [2.935, 0.216, 16.674], [7.593, 0.58, 15.79], [6.494, 9.144, 21.976], [6.833, 7.81, 18.302], [2.712, 2.149, 20.591], [5.24, 9.143, 20.393], [9.074, 3.898, 20.868], [-0.054, 0.397, 22.344], [3.906, 7.594, 18.633], [7.962, 9.147, 20.583], [5.798, 1.623, 15.903], [6.989, 9.706, 14.6], [3.824, 7.401, 20.881], [1.461, 4.713, 15.244], [7.641, 7.396, 22.4], [2.386, 3.898, 22.403], [9.729, 4.617, 13.902], [5.198, 3.9, 22.352], [4.386, 5.785, 16.625], [7.639, 3.898, 22.395], [1.237, 9.147, 21.976], [9.067, 4.019, 18.698], [-0.056, 7.398, 22.344], [3.231, 2.211, 17.121], [6.714, 3.015, 18.322], [5.923, 5.322, 15.33], [4.41, 9.103, 16.466], [-0.045, 2.0, 18.259], [-0.012, 5.642, 20.387], [7.347, 4.398, 16.333], [1.238, 5.646, 21.975], [6.493, 5.648, 21.976], [1.843, 6.137, 17.528], [4.091, 0.318, 18.606], [8.862, 2.247, 16.929], [9.075, 0.399, 20.87], [2.71, 9.15, 20.591], [2.386, 0.399, 22.406], [2.71, 5.65, 20.589], [-0.015, 2.146, 20.389], [7.641, 0.397, 22.398], [3.826, 0.399, 20.882], [8.641, 1.6, 14.355], [9.552, 0.723, 12.846], [8.398, 9.037, 18.169], [5.337, 9.05, 18.294], [3.826, 3.9, 20.879], [6.858, 4.385, 13.645], [2.783, 4.214, 16.832], [9.803, 9.492, 13.77], [-0.013, 9.143, 20.389], [7.958, 2.147, 20.582], [1.239, 2.148, 21.975], [2.384, 7.398, 22.404], [0.068, 5.607, 18.247], [5.549, 8.634, 14.914], [0.916, 3.97, 13.336], [8.366, 3.491, 14.525], [3.46, 0.982, 14.878], [7.93, 10.45, 11.965], [0.814, 9.484, 18.593], [7.951, 1.011, 10.302], [0.784, 8.689, 14.74], [3.122, 7.08, 14.536], [4.964, 5.791, 18.539], [8.388, 5.308, 12.612], [1.808, 8.991, 16.437]]}, "run_times": ["melt and quench of 2 cells with the learned potential PET-MAD, 64 runs (156 atoms): 1,979 to 5,468 s each on 4 vCPUs (AMD EPYC, Intel Xeon).", "r²SCAN relaxation, 126 runs (156 atoms): 79 to 797 s each on 16 vCPUs (AMD EPYC, Intel Xeon).", "HSE06 single point, 4 runs (156 atoms): 360 to 636 s each on 16 vCPUs (AMD EPYC, Intel Xeon)."]}